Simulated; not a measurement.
{"formula": "KYGe2O6", "space_group": "C2/c", "property": "electric field gradients and quadrupole couplings", "method": {"name": "r²SCAN", "program": "dft", "known_error": "In our tests on 74 crystals, 83 quadrupole couplings of various elements lay typically 10% from the measured ones, and within 25% four times in five, though small ones can be far off."}, "notes": ["The gradients are for atoms at rest. Vzz is the tensor's principal value of largest size. A coupling is the size of eQVzz/h, for the isotope's tabulated quadrupole moment Q (Stone, IAEA, INDC(NDS)-0833, 2021). A site's number counts its element's sites in the structure's order.", "The remaining notes are on the crystal's structure and ground state.", "The gap in r²SCAN is typically 20 to 30% too narrow, by our tests."], "values": {"sites": {"K": {"Vzz_1e21_V_per_m2": 1.79, "asymmetry": 0.29, "Vzz_axis": "at 84° to its shortest bond (to O)", "isotope": "39K", "quadrupole_coupling_size_MHz": 2.61, "highest_NQR_line_MHz": 1.32}, "Y": {"Vzz_1e21_V_per_m2": 6.32, "asymmetry": 0.21}, "Ge": {"Vzz_1e21_V_per_m2": -9.19, "asymmetry": 0.15, "isotope": "73Ge", "quadrupole_coupling_size_MHz": 43.5, "highest_NQR_line_MHz": 7.24}, "O1": {"Vzz_1e21_V_per_m2": 9.24, "asymmetry": 0.07, "isotope": "17O", "quadrupole_coupling_size_MHz": 5.72, "highest_NQR_line_MHz": 1.71}, "O2": {"Vzz_1e21_V_per_m2": 9.8, "asymmetry": 0.04, "isotope": "17O", "quadrupole_coupling_size_MHz": 6.06, "highest_NQR_line_MHz": 1.82}, "O3": {"Vzz_1e21_V_per_m2": 12.3, "asymmetry": 0.4, "isotope": "17O", "quadrupole_coupling_size_MHz": 7.63, "highest_NQR_line_MHz": 2.22}}}, "structure": {"cell": {"a": 10.56, "b": 9.883, "c": 5.676, "beta": 103.87}, "sites": [["K", "4e", 0, 0.1803, 0.25], ["Y", "4e", 0, 0.6093, 0.25], ["Ge", "8f", 0.2167, 0.0864, 0.7822], ["O", "8f", 0.1136, 0.4281, 0.1376], ["O", "8f", 0.1483, 0.2435, 0.7145], ["O", "8f", 0.1531, 0.0159, 0.0197]], "relaxed_in": "r²SCAN", "starting_structure": "a guess, made by putting other elements into another crystal's structure, and relaxing or resizing it with learned potentials"}, "ground_state": {"method": "r²SCAN", "program": "dft", "energy_above_hull_meV_per_atom": 0, "magnetic_order": "none"}, "run_times": {"this_property": ["r²SCAN single point with electric field gradients (20 atoms, 144 k-points): 11 s on 16 vCPUs (AMD EPYC)."]}}